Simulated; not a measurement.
{"subject": "Diffusion of Cu in place of Si, with one Si vacancy, along the coincidence interface of tetragonal MoSi2(110) with O-terminated α-quartz SiO2(0001)", "series": ["Vacancies, alone or with a guest, diffusing along the coincidence interface of tetragonal MoSi2(110) with O-terminated α-quartz SiO2(0001), in which the moving element changes", "Diffusion of Cu in place of Si, with one Si vacancy, along interfaces of MoSi2 (C11b), in which the liner or cap changes"], "method": "Plane-wave PAW r²SCAN, at a cutoff of 540 eV, with no spin–orbit coupling, zero-point energy, tunnelling or entropy. The periodic cell has 260 sites and one defect, 13.6 Å from its images. Its size is fixed, as are the atoms at its second interface, 11.6 Å away. The perfect crystal's cell has 81 sites, and meshes that are about as dense. The perfect crystal's lowest form was also relaxed in r²SCAN in a cell of 432 sites. That changes its lowest energy by -0.67 eV in r²SCAN, -0.64 eV in PBEsol and -0.63 eV in RPBE, and the segregation energies count from there. The perfect crystal's barriers are still the smaller cell's. A learned potential proposed the defect's forms and the hops between them, some of several atoms at once, from 4.5 Å into the MoSi2, where heights are negative, to 1.0 Å beyond the interface. Any Si site of the SiO2 in that zone counted as the wire's do. The guest wasn't tried on the other sites of the SiO2 or inside that, where it may lie lower. An optimiser of ours then relaxed on r²SCAN's forces the forms that might be lowest, and the forms and saddles of the lowest routes, aiming at 0.03 eV/Å, on 2 k-points and with a Gaussian smearing of 0.25 eV. Those runs had no spin. For some lesser hop it found only a path that stays under the route's top, and no saddle. Hops in which atoms pass from site to site in a ring round the cell, or that take an antisite about half its width from the rest of the defect, were left out. Each relaxed hop was traced from end to end, in steps that move no atom by more than about 1 Å, so a short one may have no points but its ends and its top. No frequencies were calculated. Each energy is a single point on 16 k-points, with a search for lower electronic states, extrapolated from a smearing of 0.15 eV. There the program solves a few k-points and interpolates to the rest, and the search's trials take a coarser mesh. The other methods are such single points on r²SCAN's deciding structures, on 16 k-points, scaled to their own volume of MoSi2: PBEsol (510 eV, lengths × 0.9978) and RPBE (510 eV, lengths × 1.0101). Lengths, charges and moments are r²SCAN's. A route is a chain of hops that carries Cu on without end, at least partly along the named direction, and its migration barrier is its highest point over that defect's lowest form. A guest and its vacancy or extra atom travel together, within about half the cell's width, so routes on which they part are left out. Of the host's atoms only Si was sent from site to site, so forms and routes with antisites weren't sought, though any that turned up count. They could raise or lower the barrier. Each migration barrier counts from the lowest state in its own cell, so where the interface binds the mover it can have a higher one than the crystal and still carry more.", "known_errors": "In random cases without a gap, a second search, twice as hard and on another potential, changed the easiest direction's value by 0.03 eV on average (2% of the mean value), and by over 0.1 eV in 4 of 32, and the other direction's by 0.02 eV on average (1% of the mean value), and by over 0.1 eV in 3 of 32. In tests, mostly of metals' grain boundaries, a new search in a cell of about twice the area changed the easiest direction's value by 0.15 eV on average (8% of the mean value), and by over 0.1 eV in 7 of 12, and the other direction's by 0.13 eV on average (6% of the mean value), and by over 0.1 eV in 3 of 11. One ordered boundary or interface at 0 K isn't a real one, which is more disordered and has many routes. In MoSi2 and WSi2 a defect's energy can converge slowly with the cell's size. So a weak binding's sign may differ at a lower coverage. ", "lab_check": "This sort missed its lab check, of activation energies along wires' interfaces. Differences between liners or caps were off by 0.39 eV, or 128% of their measured size. Real liners and caps are often amorphous, and ours are crystals.", "clean_interface": {"method": "r²SCAN", "surface_cells_of_wire_and_partner": [9, 7], "angle_between_their_shortest_lattice_vectors_deg": 19.0, "wire_strain_percent": 0, "partner_principal_strains_percent": [4.4, 4.0], "wire_thickness_A": 11.6, "partner_thickness_A": 11.3, "wire_atoms_in_a_full_layer": 27, "wire_atoms_added_at_the_interface": 6, "wires_outer_layers": [{"atoms": 6, "spacing_from_the_partners_first_layer_A": 0.84}, {"atoms": 27, "spacing_from_the_partners_first_layer_A": 2.99}], "pairs_across_the_interface": {"Mo-O": {"shortest_A": 1.95, "within_2.64_A": {"pairs_per_nm2": 2.5, "mean_A": 2.26}}, "Mo-Si": {"shortest_A": 3.43}, "Si-O": {"shortest_A": 1.62, "within_2.12_A": {"pairs_per_nm2": 7.5, "mean_A": 1.64}}, "Si-Si": {"shortest_A": 2.95}}, "work_of_parting_one_layer_within_the_wire_J_m2": 3.98, "partner": "Every layer of it has distorted, by 0.36 to 0.96 Å.", "found_by": "learned potentials' searches over translations and the number of the wire's formula units, with the lowest forms relaxed in r²SCAN. The orientation and termination were chosen, and the interface was kept sharp.", "antisites": "The clean interface already has Mo on a site of the crystal's Si (1.3 Å from the plane). Sites here are named by their atoms in the clean cell. So a guest or vacancy in such an atom's place is really on the other sublattice, and its binding includes that antisite's removal, while the other element in its place restores the crystal's order."}, "in_the_perfect_crystal": [{"defect": "Cu in place of Si, with one Si vacancy", "searched": {"PET-MAD": {"starts": 42, "forms": 12, "paths": 11}, "r²SCAN": {"forms": 7, "paths": 2}}, "forms": [{"form": "A", "Cu": {"neighbours_A": {"Si": [2.45, 2.45, 2.53, 2.58, 3.15, 3.15, 3.18, 3.18], "Mo": [2.65, 2.68, 2.7, 2.7, 2.73]}, "next_atom_beyond_those_A": 4.11, "Voronoi_volume_A3": 14.7, "from_the_nearest_Si_site_A": 0.09, "Bader_charge_e": -0.14}, "emptiest_Si_site_before_it_was_emptied": {"neighbours_A": {"Si": [2.58, 2.63, 2.63, 2.63, 2.63, 3.2, 3.2, 3.2, 3.2], "Mo": [2.6, 2.6, 2.6, 2.6, 2.62]}, "next_atom_beyond_those_A": 4.11, "Voronoi_volume_A3": 13.4}, "nearest_atom_to_that_site_now_A": 2.48, "Cu_to_that_A": 2.56, "over_the_lowest_form_eV": {"r²SCAN": 0.0}}, {"form": "B", "Cu": {"neighbours_A": {"Si": [2.52, 2.52, 2.52, 2.52, 2.54, 3.17, 3.17, 3.18, 3.18], "Mo": [2.65, 2.69, 2.69, 2.69, 2.69]}, "next_atom_beyond_those_A": 4.07, "Voronoi_volume_A3": 13.2, "from_the_nearest_Si_site_A": 0.06, "Bader_charge_e": -0.17}, "emptiest_Si_site_before_it_was_emptied": {"neighbours_A": {"Si": [2.58, 2.63, 2.63, 2.63, 2.63, 3.2, 3.2, 3.2, 3.2], "Mo": [2.6, 2.6, 2.6, 2.6, 2.62]}, "next_atom_beyond_those_A": 4.11, "Voronoi_volume_A3": 13.4}, "nearest_atom_to_that_site_now_A": 2.48, "Cu_to_that_A": 6.36, "over_the_lowest_form_eV": {"r²SCAN": 0.13}}, {"form": "C", "Cu": {"neighbours_A": {"Si": [2.52, 2.52, 2.52, 2.52, 2.53, 3.16, 3.17, 3.17, 3.17], "Mo": [2.65, 2.69, 2.69, 2.69, 2.69]}, "next_atom_beyond_those_A": 4.07, "Voronoi_volume_A3": 13.1, "from_the_nearest_Si_site_A": 0.05, "Bader_charge_e": -0.18}, "emptiest_Si_site_before_it_was_emptied": {"neighbours_A": {"Si": [2.58, 2.63, 2.63, 2.63, 2.63, 3.2, 3.2, 3.2, 3.2], "Mo": [2.6, 2.6, 2.6, 2.6, 2.62]}, "next_atom_beyond_those_A": 4.11, "Voronoi_volume_A3": 13.4}, "nearest_atom_to_that_site_now_A": 2.46, "Cu_to_that_A": 6.1, "over_the_lowest_form_eV": {"r²SCAN": 0.16}}, {"form": "D", "Cu": {"neighbours_A": {"Si": [2.47, 2.47, 2.5, 2.56, 2.56], "Mo": [2.66, 2.66, 2.67, 2.73, 2.73]}, "next_atom_beyond_those_A": 3.17, "Voronoi_volume_A3": 13.3, "from_the_nearest_Si_site_A": 0.09, "Bader_charge_e": -0.21}, "emptiest_Si_site_before_it_was_emptied": {"neighbours_A": {"Si": [2.58, 2.63, 2.63, 2.63, 2.63, 3.2, 3.2, 3.2, 3.2], "Mo": [2.6, 2.6, 2.6, 2.6, 2.62]}, "next_atom_beyond_those_A": 4.11, "Voronoi_volume_A3": 13.4}, "nearest_atom_to_that_site_now_A": 2.47, "Cu_to_that_A": 3.12, "over_the_lowest_form_eV": {"r²SCAN": 0.32}}], "main_hops": [{"hop": 1, "between_forms": ["A", "A"], "atoms_that_move_A": [["Cu", 2.5]], "Cu_at_the_top": {"neighbours_A": {"Mo": [2.46, 2.46], "Si": [2.53, 2.53, 2.53, 2.53]}, "next_atom_beyond_those_A": 3.19, "Voronoi_volume_A3": 16.3, "Bader_charge_e": -0.02}, "top_over_its_two_ends_eV": {"r²SCAN": [0.34, 0.34]}, "top_over_the_lowest_form_eV": {"r²SCAN": 0.34}}, {"hop": 2, "between_forms": ["D", "A"], "atoms_that_move_A": [["Si", 2.52]], "Si_at_the_top": {"neighbours_A": {"Cu": [2.32], "Mo": [2.39, 2.4], "Si": [2.43]}, "next_atom_beyond_those_A": 2.78, "Voronoi_volume_A3": 16.4, "Bader_charge_e": 0.05}, "top_over_its_two_ends_eV": {"r²SCAN": [0.27, 0.59]}, "top_over_the_lowest_form_eV": {"r²SCAN": 0.59}}], "lowest_route_in_any_direction": {"hops_in_a_repeat": 10, "repeat_A": 4.53, "highest_hop": 2}}], "at_the_interface": [{"defect": "Cu in place of Si, with one Si vacancy", "searched": {"PET-MAD": {"starts": 292, "forms": 263, "paths": 223}, "r²SCAN": {"forms": 32, "paths": 21, "further_tops_looked_at": 20}}, "forms": [{"form": "A", "Cu": {"height_A": -1.55, "neighbours_A": {"Si": [2.31, 2.46, 2.47, 2.7], "Mo": [2.63, 2.67, 2.71, 2.8]}, "next_atom_beyond_those_A": 3.15, "Voronoi_volume_A3": 16.2, "from_the_nearest_Si_site_A": 0.22, "Bader_charge_e": -0.28}, "emptiest_Si_site_before_it_was_emptied": {"height_A": -1.81, "neighbours_A": {"Si": [2.5, 2.58, 2.62, 2.8, 2.81, 3.11, 3.17], "Mo": [2.54, 2.54, 2.57, 2.63], "O": [2.86]}, "next_atom_beyond_those_A": 3.69, "Voronoi_volume_A3": 14.6}, "nearest_atom_to_that_site_now_A": 2.48, "Cu_to_that_A": 2.89, "over_the_lowest_form_eV": {"r²SCAN": 0.0}}, {"form": "B", "Cu": {"height_A": -1.32, "neighbours_A": {"Si": [2.5, 2.58, 2.87, 2.89], "Mo": [2.65, 2.7, 2.76, 3.0]}, "next_atom_beyond_those_A": 3.18, "Voronoi_volume_A3": 18.8, "from_the_nearest_Si_site_A": 0.39, "Bader_charge_e": -0.07}, "emptiest_Si_site_before_it_was_emptied": {"height_A": -1.76, "neighbours_A": {"Si": [2.55, 2.61, 2.62, 2.69], "Mo": [2.57, 2.57, 2.64, 2.66]}, "next_atom_beyond_those_A": 3.15, "Voronoi_volume_A3": 15.8}, "nearest_atom_to_that_site_now_A": 2.52, "Cu_to_that_A": 2.77, "over_the_lowest_form_eV": {"r²SCAN": 0.8}}, {"form": "C", "Cu": {"height_A": -1.52, "neighbours_A": {"Si": [2.49, 2.49, 2.76, 3.0], "Mo": [2.67, 2.69, 2.71, 2.82], "O": [2.98]}, "next_atom_beyond_those_A": 3.24, "Voronoi_volume_A3": 17.9, "from_the_nearest_Si_site_A": 0.25, "Bader_charge_e": -0.07}, "emptiest_Si_site_before_it_was_emptied": {"height_A": -1.69, "neighbours_A": {"Si": [2.59, 2.64, 2.66, 2.69], "Mo": [2.59, 2.61, 2.61, 2.64]}, "next_atom_beyond_those_A": 3.17, "Voronoi_volume_A3": 16.9}, "nearest_atom_to_that_site_now_A": 2.57, "Cu_to_that_A": 2.76, "over_the_lowest_form_eV": {"r²SCAN": 1.02}}, {"form": "D", "Cu": {"height_A": -1.33, "neighbours_A": {"Si": [2.59, 2.63, 2.75, 2.83, 3.1], "Mo": [2.62, 2.71, 2.73, 3.02]}, "next_atom_beyond_those_A": 3.32, "Voronoi_volume_A3": 19.1, "from_the_nearest_Si_site_A": 0.38, "Bader_charge_e": -0.08}, "emptiest_Si_site_before_it_was_emptied": {"height_A": -1.71, "neighbours_A": {"Si": [2.5, 2.64, 2.64, 2.65], "Mo": [2.6, 2.61, 2.62, 2.66]}, "next_atom_beyond_those_A": 3.23, "Voronoi_volume_A3": 17.4}, "nearest_atom_to_that_site_now_A": 2.5, "Cu_to_that_A": 2.67, "over_the_lowest_form_eV": {"r²SCAN": 1.27}}, {"form": "E", "Cu": {"height_A": -1.16, "neighbours_A": {"Si": [2.46, 2.56, 2.77, 3.02, 3.1], "Mo": [2.61, 2.65, 2.78, 3.07], "O": [3.14]}, "next_atom_beyond_those_A": 3.4, "Voronoi_volume_A3": 18.0, "from_the_nearest_Si_site_A": 0.57, "Bader_charge_e": -0.05}, "emptiest_Si_site_before_it_was_emptied": {"height_A": -3.99, "neighbours_A": {"Mo": [2.53, 2.61, 2.61, 2.61, 2.63], "Si": [2.61, 2.61, 2.62, 2.64, 2.66, 3.18, 3.19, 3.22, 3.23]}, "next_atom_beyond_those_A": 4.07, "Voronoi_volume_A3": 13.4}, "nearest_atom_to_that_site_now_A": 2.29, "Cu_to_that_A": 3.15, "over_the_lowest_form_eV": {"r²SCAN": 1.72}}], "main_hops": [{"hop": 1, "between_forms": ["B", "C"], "atoms_that_move_A": [["Cu", 2.81]], "Cu_at_the_top": {"height_A": -2.16, "neighbours_A": {"Si": [2.28, 2.32], "Mo": [2.48, 2.54]}, "next_atom_beyond_those_A": 2.81, "Voronoi_volume_A3": 19.4, "Bader_charge_e": -0.19}, "top_over_its_two_ends_eV": {"r²SCAN": [1.14, 0.92]}, "top_over_the_lowest_form_eV": {"r²SCAN": 1.94}}, {"hop": 2, "between_forms": ["one that isn't listed", "one that isn't listed"], "atoms_that_move_A": [["Si", 3.01]], "Si_at_the_top": {"height_A": -2.58, "neighbours_A": {"Cu": [2.18], "Si": [2.19], "Mo": [2.42, 2.54, 2.56]}, "next_atom_beyond_those_A": 2.88, "Voronoi_volume_A3": 17.5}, "top_over_the_lowest_form_eV": {"r²SCAN": 2.53}}, {"hop": 3, "between_forms": ["E", "D"], "atoms_that_move_A": [["Si", 3.07]], "Si_at_the_top": {"height_A": -2.44, "neighbours_A": {"Cu": [2.22], "Si": [2.23], "Mo": [2.41, 2.52, 2.6]}, "next_atom_beyond_those_A": 2.94, "Voronoi_volume_A3": 17.9}, "top_over_its_two_ends_eV": {"r²SCAN": [0.9, 1.36]}, "top_over_the_lowest_form_eV": {"r²SCAN": 2.62}}], "lowest_route_along_[-111]": {"hops_in_a_repeat": 18, "repeat_A": {"[-111]": 6.81, "the normal to [-111]": 11.76}, "highest_hop": 3, "migration_barrier_eV": {"r²SCAN": 2.62, "PBEsol": 2.75, "RPBE": 2.43}}, "lowest_route_along_the_normal_to_[-111]": {"hops_in_a_repeat": 18, "repeat_A": {"[-111]": 6.81, "the normal to [-111]": 11.76}, "highest_hop": 3, "migration_barrier_eV": {"r²SCAN": 2.62, "PBEsol": 2.75, "RPBE": 2.43}}}], "result": {"along [-111]": {"migration_barrier_eV": {"r²SCAN": 2.62, "PBEsol": 2.75, "RPBE": 2.43}}, "along the normal to [-111]": {"migration_barrier_eV": {"r²SCAN": 2.62, "PBEsol": 2.75, "RPBE": 2.43}}, "segregation_energy_eV_negative_if_bound": {"r²SCAN": -2.12, "PBEsol": -2.05, "RPBE": -1.94}, "easiest_top_over_the_lowest_state_in_the_perfect_crystal_eV": {"r²SCAN": 0.5, "PBEsol": 0.7, "RPBE": 0.48}, "easiest_direction_less_the_perfect_crystal_eV": {"r²SCAN": 2.03, "PBEsol": 2.24, "RPBE": 1.94}, "with_the_segregation_energy_counted": {"about": "That difference plus the segregation energy is the change in the activation energy of the flux that this defect carries, while it's dilute and in equilibrium with the perfect crystal. A strongly bound one soon fills its sites, and then gains less. Another defect may carry more."}, "log10_rates": {"about": "The common logarithm of (kT/h) exp(−E/kT), per second, with that migration barrier as E. The prefactor is assumed, and entropies and correlation are left out, so it may be off by a few powers of ten. It's for a defect that is already there.", "at_100_C": {"easiest direction": {"r²SCAN": -22.5, "PBEsol": -24.3, "RPBE": -19.9, "spread": 4.4}}, "at_400_C": {"easiest direction": {"r²SCAN": -6.5, "PBEsol": -7.4, "RPBE": -5.0, "spread": 2.4}}}}, "structures": {"of": "Cu in place of Si, with one Si vacancy, at the interface, relaxed in r²SCAN", "cell_A": [[13.5521, 0.0, 0.0], [6.7438, 11.755, 0.0], [-0.2335, 0.089, 22.9267]], "interface_at_z_A": 11.46, "symbols": "Mo Mo Mo Mo Mo Mo Mo Mo Mo O O O O O O O O O O O O O O Si Si Si Si Si Si Si Si Si Si Si Si Si Si Si Si Si Si Si Si Si Si Si Si Si Mo Mo Mo Mo Mo Mo Mo Mo Mo Mo Mo Mo Mo Mo Mo Mo Mo Mo Mo Mo Mo Mo Mo Mo Mo Mo Mo Mo Mo Mo Mo Mo Mo Mo Mo Mo O O O O O O O O O O O O O O O O O O O O O O O O O O O O O O O O O O O O O O O O O O O O O O O O O O O O O O O O O O O O O O O O O O O O O O Mo Mo Si Si Si Si Si Si Si Si Si Si Si Si Si Si Si Si Si Si Si Si Si Si Si Si Si Si Si Si Si Si Si Si Si Si Si Si Si Si Si Si Si Si Si Si Si Si Si Si Si Si Si Si Si Si Si Si Si Si Si Si Si Si Si Si Si Si Si Si Si Si Si Si Si Si Si Si Si Si Si Si Si Si Si Si Si Si Si Si Si Si Si Si Si Si Si Si Si Si Si Si Si Si Cu", "lowest_form_A": [[9.69, 11.63, 0.64], [14.15, 11.67, 0.77], [5.17, 3.84, 0.82], [18.68, 11.58, 0.72], [9.67, 3.85, 0.74], [7.37, 7.8, 0.74], [14.16, 3.92, 0.7], [11.91, 7.84, 0.81], [16.52, 7.82, 0.68], [17.23, 10.8, 21.85], [2.8, 5.29, 21.49], [13.62, 8.91, 21.53], [11.55, 3.5, 20.9], [8.48, 7.14, 22.01], [7.43, 2.56, 21.69], [2.37, 0.24, 21.64], [16.38, 7.92, 21.61], [1.94, 2.75, 22.06], [11.59, 6.01, 21.66], [11.33, 1.36, 22.0], [6.74, 5.06, 21.74], [12.47, 11.17, 21.88], [7.2, 9.37, 21.97], [5.21, 1.28, 0.84], [2.94, 2.71, 0.67], [9.55, 1.26, 0.92], [7.4, 2.48, 0.44], [7.38, 5.06, 0.49], [5.2, 6.38, 0.85], [13.56, 1.62, 1.1], [11.52, 3.01, 22.49], [11.93, 5.32, 0.37], [9.69, 6.48, 0.52], [9.78, 9.14, 0.86], [7.35, 10.4, 0.46], [16.52, 5.21, 0.25], [14.22, 6.48, 0.78], [14.21, 8.98, 0.28], [11.92, 10.47, 0.47], [18.68, 9.07, 0.96], [16.35, 10.42, 0.34], [10.86, 0.27, 20.84], [16.52, 6.66, 20.63], [13.0, 10.16, 20.71], [11.74, 5.02, 20.39], [7.98, 8.31, 20.95], [7.0, 3.8, 20.74], [2.15, 1.63, 20.87], [10.78, 9.74, 3.02], [15.32, 9.73, 3.0], [6.29, 1.89, 3.01], [6.3, 9.73, 3.01], [10.83, 1.87, 2.98], [8.55, 5.83, 2.94], [1.79, 1.89, 2.89], [13.07, 5.84, 2.96], [4.03, 5.83, 3.01], [11.93, 7.77, 5.21], [16.44, 7.77, 5.24], [14.17, 11.69, 5.22], [7.41, 7.77, 5.23], [18.7, 11.69, 5.23], [9.68, 3.86, 5.2], [9.65, 11.71, 5.2], [14.2, 3.85, 5.19], [5.16, 3.86, 5.23], [13.06, 5.82, 7.47], [4.02, 5.84, 7.44], [15.31, 9.76, 7.47], [8.54, 5.79, 7.48], [6.27, 9.71, 7.5], [10.8, 1.93, 7.44], [10.78, 9.72, 7.45], [1.76, 1.88, 7.43], [6.31, 1.89, 7.46], [14.2, 3.79, 9.77], [5.08, 3.82, 9.69], [16.43, 7.94, 9.72], [9.7, 3.86, 9.79], [7.41, 7.71, 9.72], [18.71, 11.69, 9.64], [11.95, 7.74, 9.65], [9.62, 11.67, 9.66], [14.13, 11.74, 9.67], [15.83, 9.66, 12.97], [15.4, 4.88, 13.04], [11.41, 8.14, 13.18], [10.04, 3.7, 11.92], [6.34, 6.66, 12.94], [5.5, 1.27, 12.57], [0.87, 0.03, 12.78], [18.28, 8.79, 12.52], [3.76, 3.28, 12.14], [13.63, 6.91, 12.73], [12.52, 1.98, 12.56], [8.78, 5.9, 12.73], [7.78, 0.27, 13.19], [9.6, 10.15, 12.8], [16.49, 11.43, 14.76], [15.38, 6.91, 14.67], [11.46, 10.31, 14.58], [10.66, 4.85, 14.25], [6.71, 8.84, 14.3], [5.6, 3.39, 14.07], [14.37, 1.89, 14.54], [4.48, 7.33, 14.66], [3.47, 1.7, 14.21], [13.3, 5.21, 14.65], [12.37, 0.14, 14.44], [8.28, 3.66, 14.03], [14.15, 10.1, 14.88], [9.39, 8.53, 14.76], [18.18, 10.54, 16.51], [3.4, 5.75, 16.43], [12.53, 8.98, 16.52], [11.91, 3.88, 16.38], [7.63, 7.42, 16.28], [7.03, 2.33, 16.01], [2.35, 0.68, 16.37], [16.55, 8.4, 16.52], [2.44, 3.31, 15.99], [11.51, 6.51, 16.12], [10.92, 1.41, 16.25], [6.75, 4.95, 15.79], [12.69, 11.67, 16.4], [7.92, 10.07, 16.25], [16.24, 10.33, 18.28], [14.83, 4.87, 17.72], [10.73, 8.07, 18.12], [10.01, 3.13, 18.0], [6.11, 6.27, 17.99], [5.4, 1.79, 18.08], [7.28, 11.68, 18.14], [4.89, 8.69, 18.33], [3.74, 3.87, 18.2], [13.25, 7.03, 18.01], [12.48, 2.08, 18.22], [8.63, 5.38, 17.54], [7.92, 0.76, 17.9], [9.71, 10.55, 18.16], [9.57, 0.61, 19.93], [15.38, 6.71, 19.47], [11.72, 9.81, 19.78], [10.56, 5.32, 19.31], [6.86, 7.82, 19.92], [5.61, 3.51, 20.0], [0.76, 1.68, 20.03], [4.44, 6.66, 19.94], [3.44, 1.95, 19.92], [13.21, 5.13, 19.75], [18.9, 11.82, 19.9], [8.22, 4.06, 19.72], [14.14, 10.84, 19.8], [9.24, 8.91, 20.16], [12.0, 2.51, 10.76], [5.14, 9.14, 10.21], [13.07, 11.02, 2.91], [4.03, 0.57, 2.95], [17.55, 11.03, 2.89], [8.53, 0.55, 3.01], [8.57, 3.21, 2.91], [6.3, 4.48, 2.94], [8.55, 11.04, 2.9], [13.08, 0.48, 3.07], [13.05, 3.3, 2.93], [10.8, 4.5, 2.86], [10.82, 7.13, 2.94], [8.51, 8.41, 2.94], [4.04, 3.23, 2.97], [15.31, 4.53, 2.91], [15.35, 7.15, 2.92], [13.06, 8.45, 2.92], [6.31, 7.12, 2.98], [17.54, 8.42, 3.02], [14.2, 9.09, 5.2], [11.92, 10.38, 5.23], [5.16, 9.08, 5.24], [16.43, 10.38, 5.21], [9.71, 1.26, 5.2], [7.42, 2.55, 5.23], [9.67, 9.08, 5.21], [7.41, 10.37, 5.25], [0.67, 1.26, 5.24], [11.94, 2.56, 5.22], [11.94, 5.16, 5.21], [9.65, 6.45, 5.18], [5.18, 1.25, 5.2], [2.89, 2.55, 5.21], [2.89, 5.16, 5.24], [14.18, 6.47, 5.19], [7.43, 5.16, 5.2], [5.14, 6.46, 5.23], [15.34, 7.12, 7.48], [13.06, 8.43, 7.48], [6.27, 7.11, 7.5], [17.61, 8.46, 7.54], [17.58, 11.06, 7.5], [8.57, 0.61, 7.46], [10.8, 7.11, 7.44], [8.54, 8.4, 7.5], [8.52, 11.02, 7.5], [13.06, 0.61, 7.47], [13.06, 3.19, 7.56], [10.8, 4.48, 7.53], [13.03, 11.05, 7.5], [4.01, 0.61, 7.45], [15.34, 4.47, 7.58], [8.56, 3.21, 7.51], [6.25, 4.49, 7.51], [14.22, 6.45, 9.68], [7.37, 5.08, 9.72], [5.02, 6.46, 9.72], [14.17, 9.17, 9.75], [16.41, 10.51, 9.73], [12.03, 5.07, 9.72], [9.7, 6.45, 9.68], [9.72, 9.07, 9.72], [16.67, 8.72, 11.96], [14.19, 1.28, 9.67], [9.79, 1.29, 9.72], [11.86, 10.38, 9.75], [5.09, 1.24, 9.63], [8.93, 11.34, 11.93], [4.01, 3.21, 7.54], [6.82, 0.55, 11.91], [7.33, 2.56, 9.72], [5.57, 7.9, 13.63], [4.58, 2.42, 13.27], [14.42, 5.95, 13.77], [13.39, 1.03, 13.55], [9.46, 4.47, 13.21], [15.26, 10.81, 13.96], [10.47, 9.28, 13.83], [17.89, 11.76, 15.48], [16.72, 7.1, 15.58], [12.72, 10.27, 15.6], [11.83, 5.12, 15.33], [7.91, 8.72, 15.39], [6.95, 3.57, 14.97], [2.25, 1.88, 15.29], [17.35, 9.49, 17.43], [2.71, 4.45, 17.1], [11.99, 7.62, 17.2], [11.33, 2.63, 17.21], [7.28, 5.99, 16.91], [6.57, 1.22, 17.11], [8.52, 11.19, 17.24], [5.56, 7.38, 19.05], [4.54, 2.76, 19.05], [14.17, 5.94, 18.75], [13.25, 0.95, 19.07], [9.35, 4.46, 18.65], [15.34, 11.5, 18.96], [10.35, 9.35, 19.05], [7.63, 6.71, 11.9], [12.33, 7.55, 11.98], [7.38, 10.35, 9.77], [15.83, 3.99, 11.71], [2.84, 5.32, 9.91]], "top_of_the_easiest_route_A": [[9.69, 11.63, 0.64], [14.15, 11.67, 0.77], [5.17, 3.84, 0.82], [18.68, 11.58, 0.72], [9.67, 3.85, 0.74], [7.37, 7.8, 0.74], [14.16, 3.92, 0.7], [11.91, 7.84, 0.81], [16.52, 7.82, 0.68], [17.23, 10.8, 21.85], [2.8, 5.29, 21.49], [13.62, 8.91, 21.53], [11.55, 3.5, 20.9], [8.48, 7.14, 22.01], [7.43, 2.56, 21.69], [2.37, 0.24, 21.64], [16.38, 7.92, 21.61], [1.94, 2.75, 22.06], [11.59, 6.01, 21.66], [11.33, 1.36, 22.0], [6.74, 5.06, 21.74], [12.47, 11.17, 21.88], [7.2, 9.37, 21.97], [5.21, 1.28, 0.84], [2.94, 2.71, 0.67], [9.55, 1.26, 0.92], [7.4, 2.48, 0.44], [7.38, 5.06, 0.49], [5.2, 6.38, 0.85], [13.56, 1.62, 1.1], [11.52, 3.01, 22.49], [11.93, 5.32, 0.37], [9.69, 6.48, 0.52], [9.78, 9.14, 0.86], [7.35, 10.4, 0.46], [16.52, 5.21, 0.25], [14.22, 6.48, 0.78], [14.21, 8.98, 0.28], [11.92, 10.47, 0.47], [18.68, 9.07, 0.96], [16.35, 10.42, 0.34], [10.86, 0.27, 20.84], [16.52, 6.66, 20.63], [13.0, 10.16, 20.71], [11.74, 5.02, 20.39], [7.98, 8.31, 20.95], [7.0, 3.8, 20.74], [2.15, 1.63, 20.87], [10.79, 9.75, 3.01], [15.32, 9.72, 3.02], [6.29, 1.89, 3.0], [6.3, 9.73, 3.01], [10.84, 1.87, 2.97], [8.56, 5.83, 2.92], [1.8, 1.88, 2.88], [13.07, 5.84, 2.95], [4.03, 5.83, 3.0], [11.92, 7.75, 5.16], [16.45, 7.76, 5.24], [14.19, 11.71, 5.2], [7.42, 7.76, 5.22], [18.71, 11.69, 5.23], [9.69, 3.85, 5.19], [9.65, 11.71, 5.19], [14.21, 3.84, 5.17], [5.17, 3.86, 5.2], [13.08, 5.7, 7.47], [4.03, 5.82, 7.44], [15.35, 9.78, 7.51], [8.56, 5.78, 7.45], [6.28, 9.71, 7.48], [10.82, 1.91, 7.45], [10.77, 9.74, 7.44], [1.78, 1.89, 7.45], [6.31, 1.92, 7.43], [14.32, 3.8, 9.79], [5.16, 3.85, 9.59], [16.54, 7.78, 9.72], [9.72, 3.82, 9.8], [7.44, 7.7, 9.7], [18.72, 11.66, 9.65], [11.89, 7.63, 9.71], [9.59, 11.68, 9.66], [14.16, 11.78, 9.68], [15.81, 9.62, 12.99], [15.31, 4.9, 13.16], [11.37, 8.2, 13.18], [10.02, 3.69, 11.92], [6.33, 6.69, 12.93], [5.43, 1.33, 12.54], [0.81, 0.04, 12.75], [18.27, 8.82, 12.52], [3.55, 3.28, 12.3], [13.58, 6.94, 12.84], [12.49, 2.0, 12.6], [8.74, 5.88, 12.72], [7.64, 0.2, 13.23], [9.63, 10.29, 12.84], [16.47, 11.47, 14.7], [15.33, 6.94, 14.76], [11.5, 10.36, 14.6], [10.61, 4.84, 14.26], [6.68, 8.86, 14.32], [5.55, 3.4, 14.08], [14.38, 1.89, 14.53], [4.43, 7.36, 14.64], [3.49, 1.63, 14.3], [13.24, 5.23, 14.75], [12.36, 0.16, 14.48], [8.24, 3.63, 14.01], [14.18, 10.07, 14.96], [9.37, 8.61, 14.74], [18.13, 10.52, 16.48], [3.41, 5.73, 16.42], [12.48, 8.94, 16.52], [11.84, 3.85, 16.39], [7.66, 7.38, 16.22], [7.0, 2.29, 15.99], [2.3, 0.66, 16.41], [16.55, 8.37, 16.58], [2.43, 3.29, 16.02], [11.41, 6.48, 16.17], [10.87, 1.38, 16.29], [6.74, 4.92, 15.8], [12.7, 11.62, 16.47], [7.88, 10.04, 16.31], [16.24, 10.34, 18.29], [14.83, 4.88, 17.72], [10.7, 8.06, 18.15], [9.98, 3.11, 18.04], [6.11, 6.31, 17.97], [5.4, 1.8, 18.07], [7.26, 11.66, 18.18], [4.91, 8.72, 18.36], [3.73, 3.88, 18.21], [13.22, 7.01, 18.01], [12.47, 2.07, 18.22], [8.63, 5.37, 17.55], [7.92, 0.79, 17.92], [9.7, 10.54, 18.17], [9.57, 0.62, 19.94], [15.38, 6.72, 19.48], [11.72, 9.81, 19.78], [10.56, 5.32, 19.3], [6.86, 7.81, 19.92], [5.61, 3.51, 20.0], [0.76, 1.68, 20.03], [4.43, 6.67, 19.92], [3.44, 1.94, 19.93], [13.22, 5.12, 19.76], [18.9, 11.81, 19.91], [8.22, 4.07, 19.73], [14.13, 10.84, 19.8], [9.24, 8.92, 20.18], [11.97, 2.47, 10.78], [5.17, 9.09, 10.28], [13.07, 11.02, 2.91], [4.03, 0.56, 2.94], [17.55, 11.03, 2.9], [8.54, 0.55, 2.99], [8.58, 3.2, 2.91], [6.31, 4.48, 2.92], [8.55, 11.04, 2.9], [13.08, 0.47, 3.07], [13.05, 3.3, 2.93], [10.81, 4.5, 2.85], [10.82, 7.13, 2.95], [8.52, 8.41, 2.94], [4.05, 3.23, 2.96], [15.31, 4.53, 2.9], [15.34, 7.15, 2.93], [13.07, 8.45, 2.92], [6.31, 7.12, 2.97], [17.53, 8.42, 3.02], [14.18, 9.07, 5.29], [11.94, 10.33, 5.23], [5.16, 9.08, 5.24], [16.43, 10.36, 5.24], [9.72, 1.25, 5.2], [7.44, 2.56, 5.21], [9.69, 9.08, 5.22], [7.41, 10.36, 5.25], [0.67, 1.25, 5.22], [11.95, 2.55, 5.21], [11.94, 5.16, 5.22], [9.68, 6.45, 5.18], [5.18, 1.24, 5.18], [2.89, 2.55, 5.19], [2.89, 5.17, 5.22], [14.15, 6.49, 5.24], [7.45, 5.16, 5.18], [5.15, 6.46, 5.2], [15.27, 7.19, 7.45], [14.17, 6.56, 9.61], [6.29, 7.12, 7.48], [17.62, 8.45, 7.53], [17.58, 11.02, 7.52], [8.59, 0.61, 7.46], [10.88, 7.12, 7.43], [8.57, 8.39, 7.49], [8.54, 11.0, 7.49], [13.06, 0.59, 7.47], [13.06, 3.19, 7.53], [10.82, 4.47, 7.53], [13.07, 11.15, 7.32], [4.04, 0.56, 7.44], [4.05, 3.21, 7.44], [15.33, 4.5, 7.51], [8.59, 3.2, 7.49], [6.3, 4.52, 7.46], [2.95, 5.23, 9.7], [7.47, 5.09, 9.7], [5.15, 6.44, 9.71], [16.39, 10.41, 9.76], [12.06, 5.04, 9.77], [9.71, 6.42, 9.65], [9.71, 9.03, 9.71], [16.64, 8.72, 11.93], [14.16, 1.23, 9.67], [9.8, 1.23, 9.72], [12.83, 9.74, 9.03], [5.14, 1.24, 9.62], [8.88, 11.38, 11.92], [2.96, 2.45, 9.63], [6.73, 0.54, 11.92], [7.38, 2.55, 9.72], [5.55, 7.92, 13.64], [4.51, 2.42, 13.32], [14.35, 5.99, 13.88], [13.36, 1.05, 13.56], [9.42, 4.46, 13.21], [15.23, 10.78, 13.97], [10.47, 9.36, 13.84], [17.85, 11.76, 15.48], [16.7, 7.09, 15.6], [12.73, 10.25, 15.64], [11.75, 5.1, 15.38], [7.9, 8.72, 15.39], [6.91, 3.56, 14.96], [2.24, 1.86, 15.33], [17.35, 9.49, 17.45], [2.71, 4.44, 17.11], [11.94, 7.59, 17.22], [11.3, 2.6, 17.24], [7.28, 5.98, 16.9], [6.57, 1.21, 17.12], [8.49, 11.16, 17.28], [5.56, 7.39, 19.04], [4.54, 2.76, 19.06], [14.17, 5.94, 18.75], [13.24, 0.94, 19.08], [9.35, 4.46, 18.66], [15.33, 11.51, 18.97], [10.34, 9.35, 19.07], [7.62, 6.73, 11.91], [12.32, 7.57, 12.02], [7.39, 10.3, 9.76], [15.61, 3.94, 11.88], [14.31, 8.88, 10.45]]}, "run_times": ["search for forms and paths on the learned potential PET-MAD, 2 runs (259 atoms): 53 to 20,919 s each on 16 vCPUs (AMD EPYC, AMD EPYC 9755).", "r²SCAN relaxations of forms, paths and saddles in the DFT code, 27 runs (259 atoms): 11 to 473 s each on one H100.", "force constants on the learned potential PET-MAD, from which DFT's optimiser starts, 17 runs (259 atoms): 63 to 1,171 s each on 8 vCPUs (AMD EPYC, AMD EPYC 9755).", "search for forms and paths on the learned potential PET-MAD, 28 runs (80 to 259 atoms): 2 to 4,448 s each on 8 vCPUs (AMD EPYC, AMD EPYC 9755, Intel Xeon).", "r²SCAN single point, with a search for lower electronic states, in the DFT code, 11 runs (259 to 432 atoms): 69 to 106 s each on one H100.", "PBEsol stresses of the perfect crystal, for its lattice, in the DFT code (3 atoms): 20 s on 16 vCPUs (AMD EPYC).", "PBEsol single point, with a search for lower electronic states, in the DFT code, 4 runs (259 to 432 atoms): 25 to 36 s each on one H100.", "RPBE stresses of the perfect crystal, for its lattice, in the DFT code (3 atoms): 19 s on 16 vCPUs (AMD EPYC).", "RPBE single point, with a search for lower electronic states, in the DFT code, 4 runs (259 to 432 atoms): 33 to 39 s each on one H100.", "PBEsol single point, with a search for lower electronic states, in the DFT code (260 atoms): 483 s on 32 vCPUs (Intel Xeon).", "RPBE single point, with a search for lower electronic states, in the DFT code (260 atoms): 374 s on 32 vCPUs (AMD EPYC).", "r²SCAN relaxations of forms, paths and saddles in the DFT code, 8 runs (80 atoms): 184 to 624 s each on 8 vCPUs (AMD EPYC 9755).", "r²SCAN single point, with a search for lower electronic states, in the DFT code, 9 runs (80 to 81 atoms): 231 to 798 s each on 8 vCPUs (AMD EPYC, AMD EPYC 9755).", "PBEsol single point, with a search for lower electronic states, in the DFT code, 5 runs (80 to 81 atoms): 141 to 253 s each on 8 vCPUs (AMD EPYC, AMD EPYC 9755).", "RPBE single point, with a search for lower electronic states, in the DFT code, 5 runs (80 to 81 atoms): 97 to 252 s each on 8 vCPUs (AMD EPYC, AMD EPYC 9755).", "r²SCAN relaxation (80 atoms): 80 s on 8 vCPUs (AMD EPYC 9755).", "rev-vdW-DF2 stresses of the perfect crystal, for its lattice, in the DFT code (3 atoms): 36 s on 16 vCPUs (Intel Xeon).", "rev-vdW-DF2 single point, with a search for lower electronic states, in the DFT code, 2 runs (80 to 81 atoms): 126 to 254 s each on 8 vCPUs (AMD EPYC, AMD EPYC 9755).", "r²SCAN relaxation (431 atoms): 24 s on one H100.", "rev-vdW-DF2 single point, with a search for lower electronic states, in the DFT code, 2 runs (431 to 432 atoms): 31 to 35 s each on one H100."]}